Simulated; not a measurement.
{"formula": "BiCu3S3", "space_group": "P2_12_12_1", "property": "the electronic and static permittivities, Born charges and optical vibrations at Γ", "method": {"name": "the dielectric response, starting from the crystal as relaxed in HSEsol", "program": "our DFT code", "run_in": "HSEsol", "by_quantity": ["birefringence: HSEsol, of the electrons alone, at long wavelengths; in size", "refractive index: HSEsol, of the electrons alone, at long wavelengths"], "in_general": "Perturbation theory gives the electronic permittivity and, except in most magnets, the Born charges. Where it can't take the ground state's functional, another stands in. Harmonic vibrations give the ions' part. Against measurements, r²SCAN's electronic permittivity was typically 5% off (HSE06's 2%), at worst 31% high or 66% low, and the top frequency 3%. Across 120 crystals, r²SCAN's static permittivity was typically 4% off below 20, and 21% above. Our DFT code gives the electrons' response and force constants. A repeat uses VASP. Our own scripts take slopes where runs give only forces or Berry phases, impose symmetry and sum rules, find the modes, and apply Gonze and Lee's formulas.", "caveats": ["Our DFT code calculated the response to a field and the vibrations at Γ by perturbation theory in HSEsol, for the relaxed crystal. The force constants come from a coarser k-mesh than usual, and are corrected by the change that r²SCAN shows between the two. The field's k-mesh was a little too coarse. So the response is corrected by two thirds of the change that r²SCAN shows from that mesh to a converged one, since HSE06's electronic permittivity changed by about that share in our tests.", "Those differ slightly, which adds to the error of any difference between the runs, and can by itself fail a check."]}, "structure": {"cell": {"a": 6.62, "b": 7.675, "c": 10.345}, "sites": [["Bi", "4a", 0.118, 0.1964, 0.2601], ["Cu", "4a", 0.0214, 0.5614, 0.5403], ["Cu", "4a", 0.0624, 0.1802, 0.598], ["Cu", "4a", 0.1306, 0.3627, 0.9113], ["S", "4a", 0.0951, 0.8152, 0.4278], ["S", "4a", 0.1031, 0.8279, 0.0618], ["S", "4a", 0.1224, 0.5546, 0.7476]], "relaxed_in": "HSEsol", "starting_structure": "a measured one from the Crystallography Open Database"}, "values": {"electronic_permittivity": 8.62, "static_permittivity": 12.4, "refractive_index": 2.935, "birefringence": 0.171, "lowest_optical_vibration_at_Γ_in_cm⁻¹": 25, "highest_vibration_at_Γ_without_the_longitudinal_shift_in_cm⁻¹": 358, "highest_vibration_at_Γ_with_the_longitudinal_shift_in_cm⁻¹": 358}, "notes_on_the_results": {"notes": ["Our DFT code calculated the response to a field and the vibrations at Γ by perturbation theory in HSEsol, for the relaxed crystal. The force constants come from a coarser k-mesh than usual, and are corrected by the change that r²SCAN shows between the two. The field's k-mesh was a little too coarse. So the response is corrected by two thirds of the change that r²SCAN shows from that mesh to a converged one, since HSE06's electronic permittivity changed by about that share in our tests. Uncorrected, its mean is 8.42.", "Electronic permittivity ε∞, with the ions held: 8.46 along a, 8.19 along b and 9.20 along c, with a mean of 8.62. Well below the gap and above the vibrations, the mean gives a refractive index of 2.935, and the birefringence is 0.171.", "Born charges in e, as means over directions, with their range over an element's sites: Bi +3.32, Cu +0.66 to +0.70, S −1.93 to −1.71.", "Static permittivity, with the ions free and the cell held: 11.6 along a, 11.7 along b and 14.0 along c, with a mean of 12.4. Of the 3.82 that the ions add to the mean, 0.49 comes from the vibration at 34 cm⁻¹ (kinetic energy 75% Cu and 16% S) and 0.43 from that at 276 cm⁻¹ (84% S). The polar vibrations' mean frequency, weighted by what each adds and taken over inverse squares, is 73 cm⁻¹.", "Optical vibrations at Γ, without the longitudinal shift, run from 25 to 358 cm⁻¹, and number 81. The lowest one's kinetic energy is 55% Bi, 29% Cu and 15% S, and the highest one's 86% S and 14% Cu. With the field that a long polar wave brings, the highest frequency in any direction is 358 cm⁻¹."]}, "run_times": {"this_calculation": ["Our DFT code, HSEsol DFPT Γ-point phonons with their ground state (28 atoms, 8 k-points): 63 min on 32 vCPUs (Intel Xeon).", "Our DFT code, r²SCAN DFPT Γ-point phonons with their ground state, 2 runs (28 atoms): 96 s (8 k-points) and 5.6 min (54 k-points) on 16 vCPUs.", "Our DFT code, HSEsol single point (28 atoms, 24 k-points): 7.2 min on 16 vCPUs (AMD EPYC).", "Our DFT code, HSEsol DFPT permittivity and Born charges with their ground state (28 atoms, 24 k-points): 32 min on 32 vCPUs (AMD EPYC).", "Our DFT code, r²SCAN DFPT permittivity and Born charges with their ground state (28 atoms, 24 k-points): 9.7 min on 16 vCPUs (AMD EPYC).", "Our DFT code, r²SCAN DFPT permittivity and Born charges with their ground state (28 atoms, 54 k-points, 54-point k-mesh for the density and further k-points of its own for the field's response): 6.2 min on 16 vCPUs (Intel Xeon).", "Together these used 58 vCPU-hours."]}}